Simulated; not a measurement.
{"formula": "Fr2FeSe2", "space_group": "Ibam", "property": "magnetic ground state among collinear orders", "method": {"name": "r²SCAN+rVV10", "program": "dft", "known_error": "On insulators without a U in our tests, it told rightly whether a magnet has a net moment or is an antiferromagnet in 124 of 135, missed measured ordered moments by 0.4 μB on average, and gave an order to 9 of 22 that really have none."}, "notes": ["The moments are spins alone, and a site's is that within a sphere whose radius is about 0.4 of its atom's shortest bond.", "The values with spin–orbit coupling rest on a further run, with no atom moved and the spins started along c. All the others leave it out.", "Nearly all the compounds of Fr from which the hull is built are copies of like elements' compounds, so a missing competing phase is likelier than usual.", "Without a U, the gap in r²SCAN+rVV10 of a compound with moments on an open d shell can be several times too narrow.", "r²SCAN puts the magnetic metals Cr, Fe and Co too low in energy beside many of their compounds, so this crystal's energy above the hull may be too high."], "caution": "Some of these results are doubtful; see the notes after them.", "values": {"magnetic_order": "ferromagnetic", "kind_of_order_is_decided_in_this_method": false, "net_moment_μB_per_formula_unit": 4.0, "magnetisation_T": 0.26, "site_moments_μB": {"Fe": 3.38, "Se": 0.11}, "with_spin_orbit": {"sizes_of_spin_moments_μB": {"Fe": 3.37}, "net_spin_moment_μB_per_formula_unit": 3.99}, "without_it_on_the_same_k_points": {"sizes_of_spin_moments_μB": {"Fe": 3.38}, "net_spin_moment_μB_per_formula_unit": 4.0}, "list_of_orders": [{"order": "spins opposed in none of the Fe–Fe pairs at 3.25 Å, none at 7.60 Å and all at 8.22 Å", "energy_meV_per_magnetic_atom": -0.2}, {"order": "parallel spins", "energy_meV_per_magnetic_atom": 0}, {"order": "spins opposed in none of the Fe–Fe pairs at 3.25 Å, half at 7.60 Å and 1/4 at 8.22 Å", "energy_meV_per_magnetic_atom": 0.3}, {"order": "spins opposed in none of the Fe–Fe pairs at 3.25 Å, all at 7.60 Å and half at 8.22 Å", "energy_meV_per_magnetic_atom": 0.5}, {"order": "spins opposed in all of the Fe–Fe pairs at 3.25 Å, none at 7.60 Å and all at 8.22 Å", "energy_meV_per_magnetic_atom": 173}]}, "structure": {"cell": {"a": 7.6, "b": 14.587, "c": 6.495}, "sites": [["Fr", "8j", 0.1653, 0.3491, 0], ["Fe", "4a", 0, 0, 0.25], ["Se", "8j", 0.1723, 0.0922, 0]], "relaxed_in": "r²SCAN+rVV10", "starting_structure": "a guess, made by putting other elements into another crystal's structure, with its cell estimated from like compounds, by learned potentials and a fit to DFT's volumes"}, "ground_state": {"method": "r²SCAN+rVV10", "program": "dft", "energy_above_hull_meV_per_atom": 30}, "notes_on_the_results": {"notes": ["By their coarse meshes of k-points, the list's energies can be several meV off.", "The magnetic order is undecided, since the lowest states are too close to rank with confidence. One of them has opposed spins and no net moment, and the values are for another.", "No state is clearly lower than this one, of those found from ten collinear starts. The list's distances and energies, per Fe, are from rougher runs with fewer k-points, on the structure relaxed from parallel spins. With the full k-points, and relaxed only where that promised a gain, the best other state lies 0.2 meV per Fe lower. That is so slight that parallel spins are shown by convention. The gap depends on the order: in r²SCAN+rVV10 and on the same k-points, another state, with opposed spins and no net moment, has a gap that is 0.06 eV wider. The list leaves out further states, from +173 up."]}}